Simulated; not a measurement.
{"formula": "Cu2MgSiSe2S2", "space_group": "Fmm2", "property": "electronic permittivity and Born charges", "method": {"name": "HSE06 perturbation theory, with the ions held, on the structure from r²SCAN", "program": "dft", "known_error": "In our tests of HSE06 on 19 crystals without moments, the electronic permittivity was typically 2% from the measured one, and at worst 35% too low."}, "notes": ["Those differ slightly, which adds to the error of any difference between the runs, and can by itself fail a check.", "The indices and the reflectance, at normal incidence, hold well below the gap and above the vibrations, and the polarisability is by Clausius and Mossotti's relation. A single permittivity is a mean over directions, and the single index and the reflectance follow from the mean electronic permittivity. The principal indices are listed lowest first, and the birefringence is their spread.", "Tensors have x along a and y in the plane of a and b, and a Born tensor is that of the atom at its site's listed position, with a row for each direction of the field.", "The structure's stability wasn't tested in HSE06.", "The remaining notes are on the crystal's structure and ground state.", "r²SCAN puts Cu's and Ag's filled d levels too high, so such a compound's gap is typically 0.6 to 1.1 eV too narrow, and can close."], "values": {"electronic_permittivity": 5.93, "refractive_index": 2.44, "principal_refractive_indices": [2.385, 2.432, 2.49], "birefringence": 0.105, "reflectance_below_the_gap": 0.175, "electronic_polarisability_Å3_per_formula_unit": 23.9, "electronic_permittivity_tensor": [[5.69, 0, 0], [0, 5.91, 0], [0, 0, 6.2]], "born_charges_e": [{"site": "Cu", "mean": 0.76, "tensor": [[0.82, 0.06, 0], [-0.03, 0.68, 0], [0, 0, 0.77]]}, {"site": "Mg", "mean": 2.17, "tensor": [[2.38, 0, 0], [0, 2.35, 0], [0, 0, 1.79]]}, {"site": "Si", "mean": 2.8, "tensor": [[2.59, 0, 0], [0, 2.58, 0], [0, 0, 3.22]]}, {"site": "Se", "mean": -1.51, "tensor": [[-1.04, 0, 0], [0, -1.94, -0.18], [0, -0.33, -1.54]]}, {"site": "S", "mean": -1.74, "tensor": [[-2.27, 0, 0.25], [0, -1.21, 0], [0.52, 0, -1.73]]}]}, "structure": {"cell": {"a": 7.811, "b": 7.832, "c": 10.548}, "sites": [["Cu", "8b", 0.25, 0.25, 0], ["Mg", "4a", 0, 0, 0.2234], ["Si", "4a", 0, 0, 0.7328], ["Se", "8c", 0, 0.2318, 0.864], ["S", "8d", 0.2214, 0, 0.6101]], "relaxed_in": "r²SCAN", "starting_structure": "a calculated one from the Open Quantum Materials Database"}, "ground_state": {"method": "r²SCAN", "program": "dft", "energy_above_hull_meV_per_atom": 25, "magnetic_order": "none"}, "run_times": {"this_property": ["HSE06 single point (8 atoms, 32 k-points): 17 s on 16 vCPUs (AMD EPYC).", "HSE06 DFPT permittivity and Born charges with their ground state (8 atoms, 32 k-points): 8.5 min on 16 vCPUs (AMD EPYC).", "HSE06 DFPT permittivity and Born charges with their ground state (8 atoms, 5×5×5 k-mesh, 6×6×6 k-mesh for the field's response in a reduced basis, 800-point k-mesh for the sum of the electric susceptibility, 3×3×3 k-mesh for the exact exchange in that response): 12 min on 32 vCPUs (AMD EPYC).", "r²SCAN DFPT permittivity and Born charges with their ground state (8 atoms, 32 k-points): 94 s on 4 vCPUs (AMD EPYC).", "r²SCAN DFPT permittivity and Born charges with their ground state (8 atoms, 96 k-points, further k-points of its own for the field's response): 27 s on 16 vCPUs (AMD EPYC).", "Together these used 8.9 vCPU-hours."]}}